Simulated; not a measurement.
{"formula": "K2Ge(IO3)6", "space_group": "R-3", "property": "point defect", "of": {"defect": "Pm on K's site"}, "method": {"name": "HSE06 supercell at one k-point, with the atoms held where r²SCAN left them after a search in PBEsol, and corrected for its size, with the 4f electrons of Pm held in the core, as many as Pm³⁺ has", "program": "VASP 6.6.1, with our DFT code for the band gap and the permittivities, and pydefect 0.10.1 for the correction", "known_error": "This sort of defect wasn't checked systematically, but donors' levels deeper than 0.1 eV were 0.3 eV from measured ones on average, and anion vacancies' 0.5 eV; any level at which the 4f shell of Pm gains or loses an electron is missing, and so is any charge that needs one."}, "notes": ["Charges from +2 to 0 were calculated, in a supercell of 54 atoms whose images lie 10.0 Å apart. There, at one mean-value k-point, away from Γ, VASP relaxed eleven defect structures with PBEsol, and then, with r²SCAN, the best at each charge that the defect held. A relaxation stops, often at its first step in the second functional, once it is predicted to gain under 4 meV more in the first or 8 meV in the second, and that gain is counted. One that runs out of steps may have up to 50 meV left. The size correction (after Kumagai and Oba) uses a static permittivity of 11.4 to 13.1 by axis.", "Only the nearest neighbours are listed, so longer bonds may be left out.", "The remaining notes are on the crystal's structure and ground state.", "The gap in r²SCAN is typically 20 to 30% too narrow, by our tests."], "caution": "Some of these results are doubtful; see the notes after them.", "structure": {"cell": {"a": 11.167, "c": 11.394}, "sites": [["K", "6c", 0, 0, 0.3244], ["Ge", "3a", 0, 0, 0], ["I", "18f", 0.0208, 0.4104, 0.7742], ["O", "18f", 0.0532, 0.5716, 0.3611], ["O", "18f", 0.0641, 0.5362, 0.1205], ["O", "18f", 0.0794, 0.1556, 0.1013]], "relaxed_in": "r²SCAN", "starting_structure": "a measured one from the Crystallography Open Database"}, "values": {"host_band_gap_eV": 4.53, "stable_charges": [2, 0], "further_charges_may_be_stable": true, "transition_levels": [{"charges": "+2/0", "above_valence_band_eV": 3.06, "below_conduction_band_eV": 1.47}]}, "ground_state": {"method": "r²SCAN", "program": "our DFT code", "energy_above_hull_meV_per_atom": 0, "magnetic_order": "none"}, "notes_on_the_results": {"notes": ["VASP then ran HSE06 on three of the defect's structures and on the perfect cell, with the atoms held. Those are the states that were stable in r²SCAN or might become so, and the hybrid hasn't tested any other charge. The valence-band top is the perfect cell's highest level, moved by r²SCAN's step from its k-point to the true top, and the gap of 4.5 eV is HSE06's by our DFT code. These values leave out spin–orbit coupling, which narrows the ground state's gap by 0.05 eV.", "As the Fermi level rises through the gap, the defect's charge goes from +2 to 0. (+2/0) lies 3.06 eV above the valence-band top and 1.47 eV below the conduction-band bottom. It takes more than one electron at once (negative U), and there the charge +1 lies 0.53 eV higher. No negative state was found to be stable in the gap.", "Counting from the valence-band top, the study from r²SCAN's energies, in the same gap, has (+2/0) at 3.05 eV.", "At a charge of +2, it has 9 O at 2.43 to 3.18 Å, where K had 9 O at 2.76 to 2.99 Å, and lies 0.4 Å off the site. At a charge of 0, it has 9 O at 2.28 to 3.15 Å, where K had 9 O at 2.76 to 2.99 Å, and lies 0.4 Å off the site.", "The 4f electrons of Pm are held in the core, so any band edge, level or trapping that they would bring is left out. No run was made at a negative charge, since the search stops where PBEsol shows no level of the defect's own for more electrons, so such a state isn't ruled out.", "HSE06 often makes so wide a gap too narrow, by a few tenths of an eV or, in the widest, by over 2 eV, so levels may lie further from one edge or both than is given, and one just inside the true gap may be missed."]}, "run_times": {"this_property": ["Our DFT code, HSE06 single point with band energies (27 atoms, 3×3×3 k-mesh, bands at 2 k-points): 2.0 min on 16 vCPUs (Intel Xeon).", "Our DFT code, r²SCAN single point with band energies (27 atoms, 54 k-points, bands at 4 k-points): 11 s on 16 vCPUs (Intel Xeon).", "Our DFT code, r²SCAN DFPT Γ-point phonons, permittivity and Born charges with their ground state (27 atoms, 3×3×3 k-mesh, further k-points of its own for the field's response): 81 s on 16 vCPUs (Intel Xeon).", "pydefect, finite-size charge corrections, 10 runs: 1 to 3 s each on 4 vCPUs (AMD EPYC), summing to 24 s.", "Its runs, timed or not, include those on the perfect crystal, and the semilocal search for the defect's structures."]}}